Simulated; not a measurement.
{"material": "amorphous La₀.₈Sc₀.₂O₁.₀₉N₀.₂₇ on GaN", "family": "amorphous insulators on GaN and silicon carbide", "design": {"channel": "GaN", "host": "La", "guest": "Sc", "share": 0.2, "nitrogen": 0.2}, "what": "one periodic stack of amorphous La₀.₈Sc₀.₂O₁.₀₉N₀.₂₇ and GaN(0001), with two interfaces", "formula": "Ga120La33Sc8H18N133O51", "method": "Quenched from the melt with the learned potential PET-MAD, and partly relaxed in r²SCAN with the channel's inner planes held. The barriers use this stack's line-up, HSE06 edges for the channel, and dielectric-dependent PBE0 edges for the vibrating glass. The channel is two mirrored halves, whose backs are capped with hydrogen and face each other across a gap.", "check_against_measurements": {"summary": "Barriers for holes were compared with 18 photoemission values from three groups, mostly of simple oxides on GaN. A change of insulator within one group's values was 0.63 eV off, against 1.03 eV for predicting no change, but among the metal oxides alone it was hardly better than predicting no change. Barriers for electrons failed the same check (1.6 eV off, no better than no change), and oxynitrides, the interface's own dipole and the other properties are unchecked.", "properties": {"barrier for holes": {"bar": "missed, with an error in a change of 0.63 eV, where 0.5 was allowed and predicting no change gives 1.03", "least_change_taken_as_resolved": "0.65 eV"}}, "failed": {"barrier for electrons": "an error in a change of 1.63 eV, against a bar of 0.50 and 1.60 for predicting no change"}}, "known_limit": "Against 12 measured cases on GaN and SiC, ten of this method's conduction edges were within about 0.8 eV, as often high as low. MgO's was about 3 eV too low, and that of an oxide of Al and Ti 1.5 eV too high. So a change in the barrier for electrons between insulators was no better than predicting none.", "caveats": ["By our own rule, a cell is partly crystallised if its cations' strongest Bragg peak is over half a perfect crystal's. Glassy ones have 0.15 to 0.4 of it, and some lie between.", "The hybrid's gaps of these glasses can miss those of real films by about 2 eV either way. Silica's is 9.9 eV against a measured 8.9 (Afanas'ev and Stesmans, 2000), and MgO's barriers on GaN are 2.3 eV for holes and 0.1 for electrons, against a measured 1.2 and 2.8 (Supardan and colleagues, 2019)."], "against_photoemission": "This very pair wasn't compared. In the check's La₂O₃ on GaN, the barrier for holes is 0.97 eV below one group's measured value. Nitrogen moves the valence edge, and this design may miss by another amount.", "quench_ps": 13.8, "partly_crystallised": false, "strongest_bragg_peak_of_the_cations": 0.306, "barriers_ev": {"electrons": 1.704, "holes": -1.218}, "r2scan_gap_at_one_k_point_ev": 0.847, "largest_force_left_ev_angstrom": 0.123, "structure_from_learned_potential": {"lattice_angstrom": [[9.567, 5.524, 0.0], [-9.567, 5.524, 0.0], [0.0, 0.0, 48.683]], "sites_fractional": [["Ga", 0.0042, 0.5087, 0.5768], ["Ga", 0.1664, 0.8361, 0.5682], ["Ga", 0.9946, 0.9989, 0.5775], ["Ga", 0.1648, 0.3394, 0.5804], ["Ga", 0.3379, 0.6711, 0.568], ["Ga", 0.3297, 0.1676, 0.5795], ["Ga", 0.4983, 0.5029, 0.5774], ["Ga", 0.6586, 0.8303, 0.5794], ["Ga", 0.5014, 0.0028, 0.579], ["Ga", 0.6665, 0.3328, 0.5679], ["Ga", 0.8209, 0.6586, 0.5753], ["Ga", 0.8359, 0.1708, 0.5762], ["N", 0.1699, 0.6707, 0.5613], ["N", 0.3345, 0.0045, 0.5641], ["N", 0.1651, 0.1706, 0.5654], ["N", 0.3309, 0.4998, 0.5634], ["N", 0.5006, 0.8407, 0.5624], ["N", 0.4973, 0.3331, 0.564], ["N", 0.6609, 0.6672, 0.5625], ["N", 0.828, 0.9976, 0.5641], ["N", 0.6649, 0.165, 0.5627], ["N", 0.8346, 0.5001, 0.562], ["N", 0.9943, 0.8284, 0.5636], ["N", 0.0031, 0.341, 0.5638], ["Ga", 0.1657, 0.6654, 0.5206], ["Ga", 0.3366, 0.0035, 0.5227], ["Ga", 0.1662, 0.1675, 0.5243], ["Ga", 0.3324, 0.497, 0.5225], ["Ga", 0.5032, 0.8366, 0.5222], ["Ga", 0.4974, 0.3333, 0.5226], ["Ga", 0.6652, 0.6673, 0.5229], ["Ga", 0.8322, 0.999, 0.5238], ["Ga", 0.667, 0.1644, 0.5221], ["Ga", 0.8354, 0.5017, 0.5216], ["Ga", 0.9971, 0.8333, 0.5222], ["Ga", 0.0011, 0.3339, 0.5236], ["N", 0.0, 0.5, 0.5098], ["N", 0.1667, 0.8333, 0.5098], ["N", 0.0, 0.0, 0.5098], ["N", 0.1667, 0.3333, 0.5098], ["N", 0.3333, 0.6667, 0.5098], ["N", 0.3333, 0.1667, 0.5098], ["N", 0.5, 0.5, 0.5098], ["N", 0.6667, 0.8333, 0.5098], ["N", 0.5, 0.0, 0.5098], ["N", 0.6667, 0.3333, 0.5098], ["N", 0.8333, 0.6667, 0.5098], ["N", 0.8333, 0.1667, 0.5098], ["Ga", 0.0, 0.5, 0.4696], ["Ga", 0.1667, 0.8333, 0.4696], ["Ga", 0.0, 0.0, 0.4696], ["Ga", 0.1667, 0.3333, 0.4696], ["Ga", 0.3333, 0.6667, 0.4696], ["Ga", 0.3333, 0.1667, 0.4696], ["Ga", 0.5, 0.5, 0.4696], ["Ga", 0.6667, 0.8333, 0.4696], ["Ga", 0.5, 0.0, 0.4696], ["Ga", 0.6667, 0.3333, 0.4696], ["Ga", 0.8333, 0.6667, 0.4696], ["Ga", 0.8333, 0.1667, 0.4696], ["N", 0.1667, 0.6667, 0.4565], ["N", 0.3333, 1.0, 0.4565], ["N", 0.1667, 0.1667, 0.4565], ["N", 0.3333, 0.5, 0.4565], ["N", 0.5, 0.8333, 0.4565], ["N", 0.5, 0.3333, 0.4565], ["N", 0.6667, 0.6667, 0.4565], ["N", 0.8333, 1.0, 0.4565], ["N", 0.6667, 0.1667, 0.4565], ["N", 0.8333, 0.5, 0.4565], ["N", 0.0, 0.8333, 0.4565], ["N", 1.0, 0.3333, 0.4565], ["Ga", 0.1667, 0.6667, 0.4163], ["Ga", 0.3333, 1.0, 0.4163], ["Ga", 0.1667, 0.1667, 0.4163], ["Ga", 0.3333, 0.5, 0.4163], ["Ga", 0.5, 0.8333, 0.4163], ["Ga", 0.5, 0.3333, 0.4163], ["Ga", 0.6667, 0.6667, 0.4163], ["Ga", 0.8333, 1.0, 0.4163], ["Ga", 0.6667, 0.1667, 0.4163], ["Ga", 0.8333, 0.5, 0.4163], ["Ga", 0.0, 0.8333, 0.4163], ["Ga", 1.0, 0.3333, 0.4163], ["N", 0.0, 0.5, 0.4031], ["N", 0.1667, 0.8333, 0.4031], ["N", 0.0, 0.0, 0.4031], ["N", 0.1667, 0.3333, 0.4031], ["N", 0.3333, 0.6667, 0.4031], ["N", 0.3333, 0.1667, 0.4031], ["N", 0.5, 0.5, 0.4031], ["N", 0.6667, 0.8333, 0.4031], ["N", 0.5, 0.0, 0.4031], ["N", 0.6667, 0.3333, 0.4031], ["N", 0.8333, 0.6667, 0.4031], ["N", 0.8333, 0.1667, 0.4031], ["Ga", 0.0, 0.5, 0.3629], ["Ga", 0.1667, 0.8333, 0.3629], ["Ga", 0.0, 0.0, 0.3629], ["Ga", 0.1667, 0.3333, 0.3629], ["Ga", 0.3333, 0.6667, 0.3629], ["Ga", 0.3333, 0.1667, 0.3629], ["Ga", 0.5, 0.5, 0.3629], ["Ga", 0.6667, 0.8333, 0.3629], ["Ga", 0.5, 0.0, 0.3629], ["Ga", 0.6667, 0.3333, 0.3629], ["Ga", 0.8333, 0.6667, 0.3629], ["Ga", 0.8333, 0.1667, 0.3629], ["N", 0.1667, 0.6667, 0.3498], ["N", 0.3333, 1.0, 0.3498], ["N", 0.1667, 0.1667, 0.3498], ["N", 0.3333, 0.5, 0.3498], ["N", 0.5, 0.8333, 0.3498], ["N", 0.5, 0.3333, 0.3498], ["N", 0.6667, 0.6667, 0.3498], ["N", 0.8333, 1.0, 0.3498], ["N", 0.6667, 0.1667, 0.3498], ["N", 0.8333, 0.5, 0.3498], ["N", 0.0, 0.8333, 0.3498], ["N", 1.0, 0.3333, 0.3498], ["H", 0.3333, 1.0, 0.3288], ["H", 0.1667, 0.1667, 0.3288], ["H", 0.3333, 0.5, 0.3288], ["H", 0.5, 0.8333, 0.3288], ["H", 0.6667, 0.6667, 0.3288], ["H", 0.6667, 0.1667, 0.3288], ["H", 0.8333, 0.5, 0.3288], ["H", 0.0, 0.8333, 0.3288], ["H", 1.0, 0.3333, 0.3288], ["Ga", 0.9955, 0.4876, 0.9953], ["Ga", 0.1654, 0.8318, 0.9976], ["Ga", 0.9945, 0.9929, 0.9986], ["Ga", 0.1607, 0.3241, 0.9994], ["Ga", 0.3274, 0.6632, 0.0075], ["Ga", 0.3392, 0.1691, 0.9963], ["Ga", 0.4971, 0.5292, 0.9957], ["Ga", 0.6647, 0.8527, 0.0018], ["Ga", 0.5165, 0.0014, 0.9994], ["Ga", 0.6659, 0.3416, 0.0078], ["Ga", 0.8251, 0.6676, 0.9988], ["Ga", 0.8177, 0.1481, 0.002], ["N", 0.1581, 0.6609, 0.012], ["N", 0.3412, 0.0008, 0.01], ["N", 0.1685, 0.1598, 0.0113], ["N", 0.3242, 0.4941, 0.0139], ["N", 0.4909, 0.8294, 0.0157], ["N", 0.4988, 0.347, 0.0102], ["N", 0.6648, 0.6792, 0.0128], ["N", 0.8386, 0.9992, 0.016], ["N", 0.6648, 0.1747, 0.0152], ["N", 0.8375, 0.5049, 0.0124], ["N", 0.9988, 0.8295, 0.012], ["N", 0.9911, 0.3219, 0.012], ["Ga", 0.1634, 0.6662, 0.0533], ["Ga", 0.3344, 0.0001, 0.0518], ["Ga", 0.1663, 0.1648, 0.0523], ["Ga", 0.3327, 0.4975, 0.0541], ["Ga", 0.5003, 0.8338, 0.0554], ["Ga", 0.4968, 0.3348, 0.053], ["Ga", 0.6665, 0.668, 0.0529], ["Ga", 0.8351, 0.9998, 0.0549], ["Ga", 0.6667, 0.1665, 0.0552], ["Ga", 0.8368, 0.5032, 0.0535], ["Ga", 0.9998, 0.8333, 0.0525], ["Ga", 0.9992, 0.3324, 0.0526], ["N", 0.0, 0.5, 0.0665], ["N", 0.1667, 0.8333, 0.0665], ["N", 0.0, 0.0, 0.0665], ["N", 0.1667, 0.3333, 0.0665], ["N", 0.3333, 0.6667, 0.0665], ["N", 0.3333, 0.1667, 0.0665], ["N", 0.5, 0.5, 0.0665], ["N", 0.6667, 0.8333, 0.0665], ["N", 0.5, 0.0, 0.0665], ["N", 0.6667, 0.3333, 0.0665], ["N", 0.8333, 0.6667, 0.0665], ["N", 0.8333, 0.1667, 0.0665], ["Ga", 0.0, 0.5, 0.1067], ["Ga", 0.1667, 0.8333, 0.1067], ["Ga", 0.0, 0.0, 0.1067], ["Ga", 0.1667, 0.3333, 0.1067], ["Ga", 0.3333, 0.6667, 0.1067], ["Ga", 0.3333, 0.1667, 0.1067], ["Ga", 0.5, 0.5, 0.1067], ["Ga", 0.6667, 0.8333, 0.1067], ["Ga", 0.5, 0.0, 0.1067], ["Ga", 0.6667, 0.3333, 0.1067], ["Ga", 0.8333, 0.6667, 0.1067], ["Ga", 0.8333, 0.1667, 0.1067], ["N", 0.1667, 0.6667, 0.1198], ["N", 0.3333, 1.0, 0.1198], ["N", 0.1667, 0.1667, 0.1198], ["N", 0.3333, 0.5, 0.1198], ["N", 0.5, 0.8333, 0.1198], ["N", 0.5, 0.3333, 0.1198], ["N", 0.6667, 0.6667, 0.1198], ["N", 0.8333, 1.0, 0.1198], ["N", 0.6667, 0.1667, 0.1198], ["N", 0.8333, 0.5, 0.1198], ["N", 0.0, 0.8333, 0.1198], ["N", 1.0, 0.3333, 0.1198], ["Ga", 0.1667, 0.6667, 0.16], ["Ga", 0.3333, 1.0, 0.16], ["Ga", 0.1667, 0.1667, 0.16], ["Ga", 0.3333, 0.5, 0.16], ["Ga", 0.5, 0.8333, 0.16], ["Ga", 0.5, 0.3333, 0.16], ["Ga", 0.6667, 0.6667, 0.16], ["Ga", 0.8333, 1.0, 0.16], ["Ga", 0.6667, 0.1667, 0.16], ["Ga", 0.8333, 0.5, 0.16], ["Ga", 0.0, 0.8333, 0.16], ["Ga", 1.0, 0.3333, 0.16], ["N", 0.0, 0.5, 0.1732], ["N", 0.1667, 0.8333, 0.1732], ["N", 0.0, 0.0, 0.1732], ["N", 0.1667, 0.3333, 0.1732], ["N", 0.3333, 0.6667, 0.1732], ["N", 0.3333, 0.1667, 0.1732], ["N", 0.5, 0.5, 0.1732], ["N", 0.6667, 0.8333, 0.1732], ["N", 0.5, 0.0, 0.1732], ["N", 0.6667, 0.3333, 0.1732], ["N", 0.8333, 0.6667, 0.1732], ["N", 0.8333, 0.1667, 0.1732], ["Ga", 0.0, 0.5, 0.2134], ["Ga", 0.1667, 0.8333, 0.2134], ["Ga", 0.0, 0.0, 0.2134], ["Ga", 0.1667, 0.3333, 0.2134], ["Ga", 0.3333, 0.6667, 0.2134], ["Ga", 0.3333, 0.1667, 0.2134], ["Ga", 0.5, 0.5, 0.2134], ["Ga", 0.6667, 0.8333, 0.2134], ["Ga", 0.5, 0.0, 0.2134], ["Ga", 0.6667, 0.3333, 0.2134], ["Ga", 0.8333, 0.6667, 0.2134], ["Ga", 0.8333, 0.1667, 0.2134], ["N", 0.1667, 0.6667, 0.2265], ["N", 0.3333, 1.0, 0.2265], ["N", 0.1667, 0.1667, 0.2265], ["N", 0.3333, 0.5, 0.2265], ["N", 0.5, 0.8333, 0.2265], ["N", 0.5, 0.3333, 0.2265], ["N", 0.6667, 0.6667, 0.2265], ["N", 0.8333, 1.0, 0.2265], ["N", 0.6667, 0.1667, 0.2265], ["N", 0.8333, 0.5, 0.2265], ["N", 0.0, 0.8333, 0.2265], ["N", 1.0, 0.3333, 0.2265], ["H", 0.3333, 1.0, 0.2475], ["H", 0.1667, 0.1667, 0.2475], ["H", 0.3333, 0.5, 0.2475], ["H", 0.5, 0.8333, 0.2475], ["H", 0.6667, 0.6667, 0.2475], ["H", 0.6667, 0.1667, 0.2475], ["H", 0.8333, 0.5, 0.2475], ["H", 0.0, 0.8333, 0.2475], ["H", 1.0, 0.3333, 0.2475], ["O", 0.3489, 0.0089, 0.7881], ["La", 0.2111, 0.0319, 0.7124], ["O", 0.7107, 0.2884, 0.6549], ["O", 0.3728, 0.1811, 0.9583], ["La", 0.1814, 0.4559, 0.7887], ["N", 0.9486, 0.7216, 0.7358], ["La", 0.3734, 0.9698, 0.6536], ["La", 0.6524, 0.6589, 0.868], ["O", 0.4014, 0.1909, 0.7429], ["O", 0.154, 0.9563, 0.6641], ["N", 0.8458, 0.8222, 0.8438], ["La", 0.1326, 0.1458, 0.6441], ["N", 0.9981, 0.4662, 0.957], ["N", 0.8864, 0.2875, 0.7199], ["N", 0.6665, 0.0027, 0.9741], ["O", 0.4766, 0.6737, 0.7236], ["La", 0.34, 0.9846, 0.9306], ["La", 0.615, 0.9851, 0.8757], ["La", 0.992, 0.7564, 0.6375], ["La", 0.9516, 0.0346, 0.8199], ["N", 0.0896, 0.0691, 0.7524], ["O", 0.2198, 0.0524, 0.9048], ["O", 0.5681, 0.163, 0.8472], ["N", 0.2903, 0.8679, 0.7233], ["La", 0.9564, 0.6295, 0.9347], ["O", 0.0335, 0.5736, 0.6121], ["La", 0.8295, 0.1223, 0.7561], ["La", 0.0121, 0.8941, 0.8797], ["O", 0.5938, 0.7874, 0.8984], ["O", 0.5117, 0.0123, 0.616], ["La", 0.7156, 0.8088, 0.9386], ["Sc", 0.9413, 0.8687, 0.7618], ["O", 0.3271, 0.7436, 0.6702], ["La", 0.8555, 0.4719, 0.7544], ["La", 0.3383, 0.5601, 0.6489], ["O", 0.816, 0.1153, 0.8461], ["O", 0.4362, 0.1847, 0.6779], ["O", 0.3256, 0.3882, 0.7651], ["O", 0.3934, 0.8505, 0.8564], ["N", 0.4882, 0.5846, 0.9585], ["Sc", 0.6581, 0.6668, 0.6339], ["Sc", 0.9217, 0.6887, 0.8259], ["O", 0.9485, 0.9747, 0.9615], ["O", 0.094, 0.5504, 0.7505], ["La", 0.7745, 0.2177, 0.9397], ["O", 0.1653, 0.3637, 0.8996], ["O", 0.8176, 0.7254, 0.9047], ["Sc", 0.9618, 0.2362, 0.8776], ["Sc", 0.0428, 0.2778, 0.698], ["O", 0.1768, 0.6765, 0.9101], ["La", 0.1186, 0.6352, 0.7028], ["O", 0.7826, 0.6173, 0.6119], ["O", 0.6913, 0.2374, 0.7746], ["N", 0.8647, 0.118, 0.9112], ["Sc", 0.2662, 0.1812, 0.7754], ["La", 0.7196, 0.0071, 0.6426], ["Sc", 0.4986, 0.0897, 0.7604], ["O", 0.0167, 0.8354, 0.7952], ["La", 0.4269, 0.4111, 0.7201], ["O", 0.7812, 0.8954, 0.7748], ["La", 0.5362, 0.3375, 0.6423], ["O", 0.9949, 0.9766, 0.6145], ["O", 0.2349, 0.4639, 0.8378], ["O", 0.9463, 0.1651, 0.6655], ["O", 0.1717, 0.3651, 0.6182], ["O", 0.3272, 0.6964, 0.7881], ["La", 0.5378, 0.7608, 0.767], ["La", 0.1852, 0.6381, 0.8639], ["O", 0.5715, 0.9991, 0.6802], ["O", 0.9133, 0.3874, 0.8676], ["O", 0.0629, 0.129, 0.8635], ["O", 0.7357, 0.4058, 0.9253], ["La", 0.5371, 0.4172, 0.9392], ["O", 0.1367, 0.4557, 0.6761], ["N", 0.0998, 0.7862, 0.8502], ["O", 0.7838, 0.6407, 0.9619], ["O", 0.6564, 0.4342, 0.7194], ["O", 0.4821, 0.4892, 0.6147], ["O", 0.9367, 0.5332, 0.8003], ["O", 0.8133, 0.7899, 0.6593], ["La", 0.7879, 0.6553, 0.6982], ["O", 0.3382, 0.1648, 0.6173], ["N", 0.6103, 0.8, 0.6165], ["O", 0.5276, 0.5298, 0.6677], ["La", 0.6741, 0.3489, 0.8787], ["O", 0.5045, 0.4201, 0.8906], ["La", 0.2264, 0.5257, 0.9365], ["La", 0.9439, 0.3894, 0.6432], ["La", 0.0919, 0.1472, 0.9311], ["O", 0.1737, 0.3227, 0.9617], ["O", 0.2371, 0.1701, 0.8177], ["La", 0.8031, 0.301, 0.8214], ["Sc", 0.4608, 0.8513, 0.71], ["O", 0.9549, 0.2482, 0.7952], ["O", 0.7403, 0.5189, 0.8454], ["O", 0.5693, 0.1088, 0.9104], ["O", 0.2175, 0.2549, 0.6961], ["O", 0.8408, 0.1907, 0.613], ["N", 0.5801, 0.9706, 0.7445], ["La", 0.6624, 0.2306, 0.6999], ["La", 0.2827, 0.3163, 0.8597], ["N", 0.9354, 0.5982, 0.6729], ["La", 0.3306, 0.9993, 0.835], ["La", 0.1787, 0.7746, 0.7703], ["O", 0.1637, 0.8267, 0.9599]]}, "structure_after_r2scan": {"lattice_angstrom": [[9.567, 5.524, 0.0], [-9.567, 5.524, 0.0], [0.0, 0.0, 48.683]], "sites_fractional": [["Ga", 0.0057, 0.5076, 0.5767], ["Ga", 0.1673, 0.8347, 0.5694], ["Ga", 0.9968, 0.9996, 0.5785], ["Ga", 0.166, 0.3368, 0.5819], ["Ga", 0.3403, 0.6704, 0.5706], ["Ga", 0.3322, 0.1676, 0.5791], ["Ga", 0.4995, 0.5015, 0.5789], ["Ga", 0.6621, 0.8306, 0.5799], ["Ga", 0.5005, 0.0008, 0.5785], ["Ga", 0.6682, 0.3333, 0.5684], ["Ga", 0.8226, 0.6581, 0.5757], ["Ga", 0.8362, 0.1675, 0.5778], ["N", 0.1727, 0.6703, 0.5615], ["N", 0.3341, 0.0035, 0.5634], ["N", 0.1663, 0.1698, 0.5652], ["N", 0.3319, 0.4987, 0.5642], ["N", 0.5022, 0.8389, 0.5625], ["N", 0.4993, 0.3336, 0.5636], ["N", 0.6618, 0.665, 0.5627], ["N", 0.8311, 0.9979, 0.564], ["N", 0.6668, 0.1649, 0.563], ["N", 0.8365, 0.4998, 0.5618], ["N", 0.9956, 0.8286, 0.5637], ["N", 0.0037, 0.3385, 0.5644], ["Ga", 0.1668, 0.6657, 0.5214], ["Ga", 0.3359, 0.003, 0.523], ["Ga", 0.166, 0.1676, 0.5248], ["Ga", 0.3325, 0.4972, 0.5235], ["Ga", 0.5026, 0.8356, 0.5228], ["Ga", 0.4977, 0.3337, 0.523], ["Ga", 0.665, 0.6669, 0.5235], ["Ga", 0.8325, 0.999, 0.5243], ["Ga", 0.6674, 0.1643, 0.5227], ["Ga", 0.8354, 0.5017, 0.522], ["Ga", 0.9973, 0.8335, 0.5229], ["Ga", 0.0012, 0.3334, 0.5244], ["N", 0.0, 0.5, 0.5098], ["N", 0.1667, 0.8333, 0.5098], ["N", 0.0, 0.0, 0.5098], ["N", 0.1667, 0.3333, 0.5098], ["N", 0.3333, 0.6667, 0.5098], ["N", 0.3333, 0.1667, 0.5098], ["N", 0.5, 0.5, 0.5098], ["N", 0.6667, 0.8333, 0.5098], ["N", 0.5, 0.0, 0.5098], ["N", 0.6667, 0.3333, 0.5098], ["N", 0.8333, 0.6667, 0.5098], ["N", 0.8333, 0.1667, 0.5098], ["Ga", 0.0, 0.5, 0.4696], ["Ga", 0.1667, 0.8333, 0.4696], ["Ga", 0.0, 0.0, 0.4696], ["Ga", 0.1667, 0.3333, 0.4696], ["Ga", 0.3333, 0.6667, 0.4696], ["Ga", 0.3333, 0.1667, 0.4696], ["Ga", 0.5, 0.5, 0.4696], ["Ga", 0.6667, 0.8333, 0.4696], ["Ga", 0.5, 0.0, 0.4696], ["Ga", 0.6667, 0.3333, 0.4696], ["Ga", 0.8333, 0.6667, 0.4696], ["Ga", 0.8333, 0.1667, 0.4696], ["N", 0.1667, 0.6667, 0.4565], ["N", 0.3333, 1.0, 0.4565], ["N", 0.1667, 0.1667, 0.4565], ["N", 0.3333, 0.5, 0.4565], ["N", 0.5, 0.8333, 0.4565], ["N", 0.5, 0.3333, 0.4565], ["N", 0.6667, 0.6667, 0.4565], ["N", 0.8333, 1.0, 0.4565], ["N", 0.6667, 0.1667, 0.4565], ["N", 0.8333, 0.5, 0.4565], ["N", 0.0, 0.8333, 0.4565], ["N", 1.0, 0.3333, 0.4565], ["Ga", 0.1667, 0.6667, 0.4163], ["Ga", 0.3333, 1.0, 0.4163], ["Ga", 0.1667, 0.1667, 0.4163], ["Ga", 0.3333, 0.5, 0.4163], ["Ga", 0.5, 0.8333, 0.4163], ["Ga", 0.5, 0.3333, 0.4163], ["Ga", 0.6667, 0.6667, 0.4163], ["Ga", 0.8333, 1.0, 0.4163], ["Ga", 0.6667, 0.1667, 0.4163], ["Ga", 0.8333, 0.5, 0.4163], ["Ga", 0.0, 0.8333, 0.4163], ["Ga", 1.0, 0.3333, 0.4163], ["N", 0.0, 0.5, 0.4031], ["N", 0.1667, 0.8333, 0.4031], ["N", 0.0, 0.0, 0.4031], ["N", 0.1667, 0.3333, 0.4031], ["N", 0.3333, 0.6667, 0.4031], ["N", 0.3333, 0.1667, 0.4031], ["N", 0.5, 0.5, 0.4031], ["N", 0.6667, 0.8333, 0.4031], ["N", 0.5, 0.0, 0.4031], ["N", 0.6667, 0.3333, 0.4031], ["N", 0.8333, 0.6667, 0.4031], ["N", 0.8333, 0.1667, 0.4031], ["Ga", 0.0, 0.5, 0.3629], ["Ga", 0.1667, 0.8333, 0.3629], ["Ga", 0.0, 0.0, 0.3629], ["Ga", 0.1667, 0.3333, 0.3629], ["Ga", 0.3333, 0.6667, 0.3629], ["Ga", 0.3333, 0.1667, 0.3629], ["Ga", 0.5, 0.5, 0.3629], ["Ga", 0.6667, 0.8333, 0.3629], ["Ga", 0.5, 0.0, 0.3629], ["Ga", 0.6667, 0.3333, 0.3629], ["Ga", 0.8333, 0.6667, 0.3629], ["Ga", 0.8333, 0.1667, 0.3629], ["N", 0.1667, 0.6667, 0.3498], ["N", 0.3333, 1.0, 0.3498], ["N", 0.1667, 0.1667, 0.3498], ["N", 0.3333, 0.5, 0.3498], ["N", 0.5, 0.8333, 0.3498], ["N", 0.5, 0.3333, 0.3498], ["N", 0.6667, 0.6667, 0.3498], ["N", 0.8333, 1.0, 0.3498], ["N", 0.6667, 0.1667, 0.3498], ["N", 0.8333, 0.5, 0.3498], ["N", 0.0, 0.8333, 0.3498], ["N", 1.0, 0.3333, 0.3498], ["H", 0.3333, 1.0, 0.3288], ["H", 0.1667, 0.1667, 0.3288], ["H", 0.3333, 0.5, 0.3288], ["H", 0.5, 0.8333, 0.3288], ["H", 0.6667, 0.6667, 0.3288], ["H", 0.6667, 0.1667, 0.3288], ["H", 0.8333, 0.5, 0.3288], ["H", 0.0, 0.8333, 0.3288], ["H", 1.0, 0.3333, 0.3288], ["Ga", 0.9999, 0.4862, 0.9955], ["Ga", 0.1671, 0.8306, 0.9977], ["Ga", 0.9968, 0.992, 0.9987], ["Ga", 0.1623, 0.3209, 0.9989], ["Ga", 0.3296, 0.6617, 0.0068], ["Ga", 0.3414, 0.1665, 0.9959], ["Ga", 0.4985, 0.5249, 0.995], ["Ga", 0.6664, 0.8515, 0.0007], ["Ga", 0.5186, 0.0008, 0.9993], ["Ga", 0.6677, 0.3408, 0.0075], ["Ga", 0.8288, 0.667, 0.9986], ["Ga", 0.8192, 0.1471, 0.002], ["N", 0.1611, 0.6606, 0.0125], ["N", 0.3427, 0.9992, 0.0105], ["N", 0.1708, 0.1578, 0.0116], ["N", 0.3255, 0.4923, 0.0136], ["N", 0.4931, 0.828, 0.0155], ["N", 0.5002, 0.3449, 0.0106], ["N", 0.6669, 0.678, 0.0123], ["N", 0.84, 0.9974, 0.0159], ["N", 0.6665, 0.1741, 0.0153], ["N", 0.8396, 0.5036, 0.0126], ["N", 0.0009, 0.8286, 0.0124], ["N", 0.9936, 0.3194, 0.0123], ["Ga", 0.164, 0.6662, 0.053], ["Ga", 0.3346, 0.9999, 0.0515], ["Ga", 0.1667, 0.1644, 0.052], ["Ga", 0.3325, 0.4971, 0.0536], ["Ga", 0.5003, 0.8336, 0.0549], ["Ga", 0.4969, 0.3348, 0.0525], ["Ga", 0.6667, 0.6683, 0.0522], ["Ga", 0.835, 0.9995, 0.0545], ["Ga", 0.6667, 0.1666, 0.0549], ["Ga", 0.8371, 0.5031, 0.0532], ["Ga", 0.9999, 0.8332, 0.0523], ["Ga", 0.9996, 0.3318, 0.0523], ["N", 0.0, 0.5, 0.0665], ["N", 0.1667, 0.8333, 0.0665], ["N", 0.0, 0.0, 0.0665], ["N", 0.1667, 0.3333, 0.0665], ["N", 0.3333, 0.6667, 0.0665], ["N", 0.3333, 0.1667, 0.0665], ["N", 0.5, 0.5, 0.0665], ["N", 0.6667, 0.8333, 0.0665], ["N", 0.5, 0.0, 0.0665], ["N", 0.6667, 0.3333, 0.0665], ["N", 0.8333, 0.6667, 0.0665], ["N", 0.8333, 0.1667, 0.0665], ["Ga", 0.0, 0.5, 0.1067], ["Ga", 0.1667, 0.8333, 0.1067], ["Ga", 0.0, 0.0, 0.1067], ["Ga", 0.1667, 0.3333, 0.1067], ["Ga", 0.3333, 0.6667, 0.1067], ["Ga", 0.3333, 0.1667, 0.1067], ["Ga", 0.5, 0.5, 0.1067], ["Ga", 0.6667, 0.8333, 0.1067], ["Ga", 0.5, 0.0, 0.1067], ["Ga", 0.6667, 0.3333, 0.1067], ["Ga", 0.8333, 0.6667, 0.1067], ["Ga", 0.8333, 0.1667, 0.1067], ["N", 0.1667, 0.6667, 0.1198], ["N", 0.3333, 1.0, 0.1198], ["N", 0.1667, 0.1667, 0.1198], ["N", 0.3333, 0.5, 0.1198], ["N", 0.5, 0.8333, 0.1198], ["N", 0.5, 0.3333, 0.1198], ["N", 0.6667, 0.6667, 0.1198], ["N", 0.8333, 1.0, 0.1198], ["N", 0.6667, 0.1667, 0.1198], ["N", 0.8333, 0.5, 0.1198], ["N", 0.0, 0.8333, 0.1198], ["N", 1.0, 0.3333, 0.1198], ["Ga", 0.1667, 0.6667, 0.16], ["Ga", 0.3333, 1.0, 0.16], ["Ga", 0.1667, 0.1667, 0.16], ["Ga", 0.3333, 0.5, 0.16], ["Ga", 0.5, 0.8333, 0.16], ["Ga", 0.5, 0.3333, 0.16], ["Ga", 0.6667, 0.6667, 0.16], ["Ga", 0.8333, 1.0, 0.16], ["Ga", 0.6667, 0.1667, 0.16], ["Ga", 0.8333, 0.5, 0.16], ["Ga", 0.0, 0.8333, 0.16], ["Ga", 1.0, 0.3333, 0.16], ["N", 0.0, 0.5, 0.1732], ["N", 0.1667, 0.8333, 0.1732], ["N", 0.0, 0.0, 0.1732], ["N", 0.1667, 0.3333, 0.1732], ["N", 0.3333, 0.6667, 0.1732], ["N", 0.3333, 0.1667, 0.1732], ["N", 0.5, 0.5, 0.1732], ["N", 0.6667, 0.8333, 0.1732], ["N", 0.5, 0.0, 0.1732], ["N", 0.6667, 0.3333, 0.1732], ["N", 0.8333, 0.6667, 0.1732], ["N", 0.8333, 0.1667, 0.1732], ["Ga", 0.0, 0.5, 0.2134], ["Ga", 0.1667, 0.8333, 0.2134], ["Ga", 0.0, 0.0, 0.2134], ["Ga", 0.1667, 0.3333, 0.2134], ["Ga", 0.3333, 0.6667, 0.2134], ["Ga", 0.3333, 0.1667, 0.2134], ["Ga", 0.5, 0.5, 0.2134], ["Ga", 0.6667, 0.8333, 0.2134], ["Ga", 0.5, 0.0, 0.2134], ["Ga", 0.6667, 0.3333, 0.2134], ["Ga", 0.8333, 0.6667, 0.2134], ["Ga", 0.8333, 0.1667, 0.2134], ["N", 0.1667, 0.6667, 0.2265], ["N", 0.3333, 1.0, 0.2265], ["N", 0.1667, 0.1667, 0.2265], ["N", 0.3333, 0.5, 0.2265], ["N", 0.5, 0.8333, 0.2265], ["N", 0.5, 0.3333, 0.2265], ["N", 0.6667, 0.6667, 0.2265], ["N", 0.8333, 1.0, 0.2265], ["N", 0.6667, 0.1667, 0.2265], ["N", 0.8333, 0.5, 0.2265], ["N", 0.0, 0.8333, 0.2265], ["N", 1.0, 0.3333, 0.2265], ["H", 0.3333, 1.0, 0.2475], ["H", 0.1667, 0.1667, 0.2475], ["H", 0.3333, 0.5, 0.2475], ["H", 0.5, 0.8333, 0.2475], ["H", 0.6667, 0.6667, 0.2475], ["H", 0.6667, 0.1667, 0.2475], ["H", 0.8333, 0.5, 0.2475], ["H", 0.0, 0.8333, 0.2475], ["H", 1.0, 0.3333, 0.2475], ["O", 0.3665, 0.0017, 0.788], ["La", 0.2376, 0.0181, 0.7131], ["O", 0.7213, 0.2803, 0.6566], ["O", 0.3822, 0.1742, 0.9587], ["La", 0.1976, 0.4373, 0.7887], ["N", 0.9788, 0.7146, 0.7342], ["La", 0.3984, 0.9472, 0.6563], ["La", 0.6673, 0.6436, 0.866], ["O", 0.4268, 0.1798, 0.7427], ["O", 0.1755, 0.9387, 0.6642], ["N", 0.863, 0.8058, 0.8435], ["La", 0.1576, 0.1393, 0.6457], ["N", 0.0112, 0.4633, 0.9579], ["N", 0.8955, 0.2738, 0.7211], ["N", 0.6695, 0.0027, 0.9744], ["O", 0.5066, 0.6538, 0.7253], ["La", 0.3444, 0.9592, 0.9287], ["La", 0.6303, 0.9718, 0.8745], ["La", 0.0, 0.7534, 0.6373], ["La", 0.9721, 0.0213, 0.8194], ["N", 0.1176, 0.0573, 0.7522], ["O", 0.2363, 0.0416, 0.904], ["O", 0.5827, 0.1468, 0.8471], ["N", 0.3258, 0.8707, 0.7244], ["La", 0.9633, 0.6175, 0.9344], ["O", 0.0357, 0.5723, 0.6117], ["La", 0.8426, 0.102, 0.7559], ["La", 0.026, 0.876, 0.8791], ["O", 0.6048, 0.7705, 0.8971], ["O", 0.4923, 0.9998, 0.6149], ["La", 0.7284, 0.801, 0.9363], ["Sc", 0.9667, 0.856, 0.7613], ["O", 0.355, 0.7236, 0.6742], ["La", 0.8786, 0.4542, 0.7536], ["La", 0.3424, 0.5214, 0.6577], ["O", 0.8334, 0.1005, 0.8456], ["O", 0.4466, 0.1697, 0.6789], ["O", 0.3505, 0.3735, 0.7672], ["O", 0.4077, 0.837, 0.8562], ["N", 0.4889, 0.5778, 0.9583], ["Sc", 0.6624, 0.6585, 0.6343], ["Sc", 0.9387, 0.6706, 0.8253], ["O", 0.9545, 0.972, 0.9619], ["O", 0.1215, 0.5408, 0.7491], ["La", 0.7806, 0.1998, 0.9381], ["O", 0.1764, 0.3487, 0.9003], ["O", 0.8269, 0.7082, 0.9041], ["Sc", 0.9732, 0.2181, 0.8775], ["Sc", 0.0607, 0.281, 0.6993], ["O", 0.1984, 0.6822, 0.9116], ["La", 0.1328, 0.6431, 0.7033], ["O", 0.7864, 0.6126, 0.6118], ["O", 0.7063, 0.2163, 0.7738], ["N", 0.873, 0.0973, 0.911], ["Sc", 0.2919, 0.1656, 0.776], ["La", 0.7606, 0.9923, 0.6464], ["Sc", 0.5121, 0.0654, 0.7597], ["O", 0.0375, 0.8174, 0.7949], ["La", 0.4539, 0.4027, 0.7224], ["O", 0.808, 0.8814, 0.7759], ["La", 0.5475, 0.3245, 0.6435], ["O", 0.9985, 0.9808, 0.6153], ["O", 0.242, 0.4471, 0.8382], ["O", 0.9741, 0.1566, 0.6678], ["O", 0.1734, 0.356, 0.6194], ["O", 0.3473, 0.6794, 0.7898], ["La", 0.5609, 0.7391, 0.7696], ["La", 0.2043, 0.6271, 0.8638], ["O", 0.5994, 0.9834, 0.6826], ["O", 0.9161, 0.3639, 0.8703], ["O", 0.0767, 0.1111, 0.8649], ["O", 0.7375, 0.3915, 0.9261], ["La", 0.5409, 0.4052, 0.9375], ["O", 0.1266, 0.4531, 0.6776], ["N", 0.114, 0.7668, 0.8504], ["O", 0.7949, 0.6383, 0.9618], ["O", 0.6849, 0.4304, 0.7213], ["O", 0.4878, 0.4839, 0.6159], ["O", 0.9606, 0.5159, 0.8007], ["O", 0.8176, 0.7937, 0.6593], ["La", 0.8027, 0.6493, 0.6983], ["O", 0.3452, 0.1713, 0.6162], ["N", 0.6254, 0.8013, 0.6168], ["O", 0.559, 0.5188, 0.6692], ["La", 0.6872, 0.3349, 0.8782], ["O", 0.5137, 0.4047, 0.8899], ["La", 0.237, 0.5138, 0.936], ["La", 0.9523, 0.3866, 0.6434], ["La", 0.105, 0.1341, 0.9301], ["O", 0.1784, 0.3091, 0.9618], ["O", 0.2514, 0.1546, 0.8184], ["La", 0.8169, 0.2824, 0.8204], ["Sc", 0.4875, 0.8321, 0.7119], ["O", 0.9707, 0.2305, 0.7947], ["O", 0.7549, 0.5031, 0.8442], ["O", 0.5782, 0.0873, 0.9103], ["O", 0.2597, 0.3047, 0.6899], ["O", 0.84, 0.1782, 0.6144], ["N", 0.598, 0.9409, 0.7476], ["La", 0.6722, 0.2162, 0.7013], ["La", 0.2955, 0.3012, 0.8597], ["N", 0.9471, 0.5993, 0.6716], ["La", 0.3448, 0.9862, 0.835], ["La", 0.2017, 0.7586, 0.7717], ["O", 0.1654, 0.8219, 0.9604]]}, "definitions": "The barrier for holes is the channel's valence edge less the insulator's, and that for electrons is the insulator's conduction edge less the channel's. By our own rule, the glass's valence edge passes over one filled level for every 20 anions, which in oxides usually puts it 0.2 to 0.7 eV under the highest, and with nitrogen can put it further. Its conduction edge passes over up to as many empty levels that are spread over fewer than ten atoms.", "run_times": ["r²SCAN and HSE06 on the channel's crystal (4 atoms): 11 s on 16 vCPUs (Intel Xeon).", "melt, quench and vibrations of the glass with PET-MAD, 6 runs (95 atoms): 1,102 to 1,860 s each on 4 vCPUs (AMD EPYC, Intel Xeon).", "r²SCAN relaxation of the glass in the DFT code, 6 runs (95 atoms): 189 to 682 s each on 16 vCPUs (AMD EPYC, Intel Xeon).", "levels of the glass in the DFT code, once with HSE06 and twice with dielectric-dependent PBE0, 6 runs (95 atoms): 305 to 1,745 s each on 16 vCPUs (AMD EPYC, Intel Xeon).", "melt and quench of the insulator on the channel with PET-MAD, 10 runs (273 atoms): 618 to 2,883 s each on 16 vCPUs (AMD EPYC, Intel Xeon).", "r²SCAN relaxation of the stack in the DFT code, 10 runs (363 atoms): 560 to 1,389 s each on 16 vCPUs (AMD EPYC, Intel Xeon)."]}